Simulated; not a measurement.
{"formula": "Ti3MoRh2", "space_group": "P4/mmm", "property": "electric field gradients and quadrupole couplings", "method": {"name": "r²SCAN", "program": "dft", "known_error": "In our tests on 74 crystals, 83 quadrupole couplings of various elements lay typically 10% from the measured ones, and within 25% four times in five, though small ones can be far off."}, "notes": ["The gradients are for atoms at rest. Vzz is the tensor's principal value of largest size. A coupling is the size of eQVzz/h, for the isotope's tabulated quadrupole moment Q (Stone, IAEA, INDC(NDS)-0833, 2021). A site's number counts its element's sites in the structure's order."], "caution": "Some of these results are doubtful; see the notes after them.", "structure": {"cell": {"a": 3.118, "c": 9.28}, "sites": [["Ti", "1a", 0, 0, 0], ["Ti", "2g", 0, 0, 0.3374], ["Mo", "1d", 0.5, 0.5, 0.5], ["Rh", "2h", 0.5, 0.5, 0.1595]], "relaxed_in": "r²SCAN", "starting_structure": "a calculated one from the Open Quantum Materials Database"}, "values": {"sites": {"Ti1": {"Vzz_1e21_V_per_m2": 1.06, "asymmetry": 0.0, "Vzz_axis": "along c", "isotope": "49Ti", "quadrupole_coupling_size_MHz": 6.32, "highest_NQR_line_MHz": 1.35}, "Ti2": {"Vzz_1e21_V_per_m2": 0.24, "asymmetry": 0.0, "Vzz_axis": "along c", "isotope": "49Ti", "quadrupole_coupling_size_MHz": 1.45, "highest_NQR_line_MHz": 0.312}, "Mo": {"Vzz_1e21_V_per_m2": 10.1, "asymmetry": 0.0, "isotope": "95Mo", "quadrupole_coupling_size_MHz": 5.39, "highest_NQR_line_MHz": 1.62}, "Rh": {"Vzz_1e21_V_per_m2": -6.41, "asymmetry": 0.0}}}, "ground_state": {"method": "r²SCAN", "program": "dft", "energy_above_hull_meV_per_atom": 47, "magnetic_order": "none"}, "notes_on_the_results": {"notes": ["At Mo and Rh, a coarser mesh of k-points may change the gradient by up to a quarter, or by 0.04 × 10²¹ V/m² where it is small.", "The remaining notes are on the crystal's structure and ground state.", "Another structure of this formula, one built by analogy with a form of Hf₃MoRh₂, in space group P-3m1, lies 47 meV per atom below the crystal."]}, "run_times": {"this_property": ["r²SCAN single point with electric field gradients (6 atoms, 4,332 k-points): 6 s on 16 vCPUs (AMD EPYC).", "r²SCAN single point with electric field gradients (6 atoms, 2,000 k-points): 17 s on 4 vCPUs (AMD EPYC).", "Together these used 2.7 vCPU-minutes."]}}